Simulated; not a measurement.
{"material": "amorphous SiO₂/largely crystalline HfO₂ with an oxide layer of 75% Sr and 25% Nd", "family": "dipole layers between amorphous silica and largely crystalline hafnia", "design": {"dopant": "Nd", "codopant": "Sr", "share": 75}, "added_cations_1e14_per_cm2": {"Nd": 1.81, "Sr": 5.44}, "method": "Learned potentials made this structure. NEP89 quenched the two films, and PET-MAD relaxed them, and then, with every mass set to 25 u, melted the middle of the stack at 5000 K, held it at 3200 K for 4.5 ps, cooled it to 1400 K in 9 ps and then to 100 K, and relaxed it. r²SCAN in our DFT code at 500 eV (PAW, Γ point, dipole correction) then relaxed it for up to 12 steps, towards 0.12 eV/Å. Atoms tagged 0 stayed where the potentials put them, and those tagged 2 moved as one body. The undoped stacks' and crystalline oxides' values were calculated beforehand in our DFT code, with the same PAW files. A threshold shift is the vacuum step of a blank, which is the same stack with a layer of HfO₂, less this stack's. The learned potential is poor for open 4f shells, so it melted La in place of Nd, and only the DFT relaxation tells the two apart. There Nd is trivalent, with its 4f electrons held in the core, so their levels are left out of the gap.", "check_against_measurements": "This method missed its check: for six elements, differences between mean shifts were 0.32 V off, where 0.25 was allowed and predicting no change gives 0.44. That supports a large change's direction, and not its size. The other quantities are unchecked. No measured shift was compared for Nd. Measured with Sr alone, in other stacks: the most negative of five caps of unknown dose (Kirsch et al., Applied Physics Letters, 2008), whose shifts were 0.25 to 0.6 V in size (Sivasubramani et al., VLSI Symposium 2007).", "limits": "There is no silicon channel, gate metal or fixed charge, and the layer was put at the interface by hand. The potentials have no explicit long-range electrostatics. PET-MAD's energies favour large dipoles more than r²SCAN's do, so it probably exaggerates differences between layers. The slab's free faces can set its gap. The melt's height is fixed by an assumed volume for each oxide, which the added thickness mostly repeats.", "note": "This is one small glass. Its step scatters from glass to glass by 0.6 to 1.2 V, depending on the layer, so only the mean of many is a prediction. A state's shares are as our DFT code divides it among the atoms, and another division would give other shares.", "caution": "Some of these results are doubtful; see the notes after them.", "zero_of_the_shifts": "The blank only adds HfO₂ to HfO₂, which should shift nothing, yet its vacuum step lies 0.26 ± 0.05 V from that of the stack with no layer, for an unknown cause. So the zero of these shifts is unsure by about that much, and those from the blank were mostly more negative than the measured ones.", "threshold_shift_of_all_cells_V": {"mean": -0.955, "standard_error": 0.083, "cells": 128, "mean_from_the_stack_with_no_layer": -0.69}, "r2SCAN": {"vacuum_step_hafnia_less_silica_eV": -1.649, "slab_gap_eV": 3.951, "highest_filled_state_shares": {"O": 0.93, "Si": 0.02, "Hf": 0.01, "Nd": 0.0, "Sr": 0.04}, "lowest_empty_state_shares": {"O": 0.39, "Si": 0.0, "Hf": 0.61, "Nd": 0.0, "Sr": 0.0}, "threshold_shift_V": 0.129, "largest_force_left_eV_per_angstrom": 0.111, "dopants": {"Nd": {"effective_coordination_number": 5.62, "oxygen_bond_angstrom": 2.374, "share_of_its_oxygens_on_Si": 0.92, "share_of_its_oxygens_on_Hf": 0.33}, "Sr": {"effective_coordination_number": 5.36, "oxygen_bond_angstrom": 2.499, "share_of_its_oxygens_on_Si": 0.61, "share_of_its_oxygens_on_Hf": 0.57}}, "Si_O_Si_bridges": 39, "oxygens_on_one_Si": 18, "O_O_bonds": 0}, "structure_from_the_learned_potentials": {"cell_angstrom": [10.5, 10.5, 29.0], "elements": "O Si O Si O O O Si O O Si Si O O Si Si O Si O Si O O O O O O Si O O Si Si O Si O O O O O O O O O Si O Si Si Si Si O O O O O O O O Si Si O O O O Si Si O O Si O O O O Si O O Hf O Hf O O O O O O O Hf Hf O Hf O O O O O O O O O O O Hf O Hf O O O Hf Hf O Hf O Hf O O O O Hf O O O O O Hf Hf Hf O Hf O Hf O O O O O Hf Hf O Hf Hf Hf O Hf O Hf O Nd O O O Sr O Sr O O Sr Sr Nd O O O Sr Sr", "tags": "10011010111001110001011000111001110010000001100101111000100010110011111012112111111111122212211122222221211122212221212122211111222121122221112211111111111111111", "positions_angstrom": [[6.798, 2.591, 11.775], [8.084, 5.656, 6.446], [2.458, 1.23, 7.642], [7.384, 3.048, 13.243], [4.111, 6.037, 9.75], [4.621, 7.228, 5.351], [2.111, 2.915, 9.788], [8.967, 0.831, 7.031], [7.577, 8.711, 16.244], [5.223, 7.334, 15.374], [1.295, 2.051, 10.953], [7.81, 8.662, 6.648], [7.625, 8.585, 8.281], [5.906, 7.672, 9.92], [5.52, 6.265, 10.573], [6.495, 9.038, 9.335], [8.011, 5.58, 8.075], [2.859, 3.557, 5.613], [8.404, 7.239, 6.119], [8.495, 8.628, 11.147], [5.014, 1.647, 7.089], [8.466, 7.195, 10.369], [8.644, 4.022, 12.899], [6.356, 9.006, 6.016], [0.539, 3.223, 7.811], [4.599, 8.04, 7.815], [5.865, 3.402, 10.67], [8.505, 8.483, 12.715], [7.256, 9.618, 10.646], [5.016, 5.669, 5.765], [3.93, 6.607, 8.241], [9.794, 9.516, 10.709], [1.25, 7.367, 9.146], [4.419, 3.477, 11.284], [9.648, 1.973, 6.082], [4.716, 5.544, 7.343], [1.194, 0.569, 10.304], [10.43, 6.488, 8.799], [6.643, 5.344, 5.681], [5.637, 10.237, 8.604], [2.336, 6.854, 7.999], [2.965, 3.714, 7.225], [6.07, 1.26, 8.236], [0.626, 4.583, 12.58], [6.006, 8.68, 15.782], [10.417, 3.417, 6.292], [4.815, 8.59, 6.285], [0.61, 10.262, 15.776], [9.85, 0.458, 8.325], [9.687, 10.092, 16.598], [6.173, 3.834, 14.016], [2.122, 1.953, 12.312], [1.679, 7.175, 10.661], [3.967, 4.629, 5.018], [7.546, 1.38, 7.589], [0.984, 8.976, 8.89], [4.705, 3.614, 14.73], [3.644, 0.997, 6.5], [3.87, 9.921, 6.07], [9.304, 4.615, 6.061], [6.422, 4.926, 10.342], [1.226, 3.705, 5.31], [9.002, 6.0, 9.38], [9.832, 4.071, 11.769], [8.76, 9.914, 6.243], [3.258, 1.998, 5.254], [0.134, 10.169, 9.48], [7.878, 1.795, 14.095], [5.956, 2.342, 9.42], [4.113, 2.107, 14.498], [0.266, 9.908, 14.24], [2.073, 2.758, 8.177], [5.163, 9.54, 16.882], [3.246, 9.114, 22.16], [4.847, 8.957, 18.791], [8.568, 7.833, 20.288], [1.494, 8.0, 22.445], [1.536, 7.72, 20.278], [3.026, 10.174, 18.791], [3.276, 2.421, 18.195], [2.864, 7.351, 13.738], [6.531, 2.492, 18.153], [3.285, 5.009, 18.217], [1.237, 5.186, 19.606], [3.402, 1.322, 19.885], [3.236, 6.262, 19.834], [6.738, 8.116, 18.572], [10.244, 0.087, 23.548], [8.493, 4.184, 23.974], [4.992, 4.184, 23.982], [5.241, 0.1, 19.841], [8.496, 1.379, 23.923], [1.496, 9.438, 23.972], [5.035, 5.266, 20.031], [4.97, 2.607, 20.281], [8.612, 5.333, 19.516], [10.243, 9.114, 22.159], [8.493, 9.436, 23.974], [4.993, 6.627, 23.924], [3.245, 5.334, 23.55], [10.241, 1.337, 21.964], [3.246, 0.084, 23.551], [1.491, 6.628, 23.917], [0.255, 10.144, 19.199], [1.49, 1.38, 23.921], [10.116, 1.418, 19.772], [10.145, 6.493, 19.888], [1.269, 1.251, 15.813], [6.744, 0.085, 23.55], [3.246, 3.864, 22.159], [8.492, 2.749, 22.448], [8.462, 2.488, 20.368], [6.74, 3.865, 22.161], [3.246, 1.338, 21.968], [4.994, 9.435, 23.978], [1.614, 3.707, 18.209], [6.738, 6.588, 21.968], [4.875, 7.713, 20.359], [6.741, 9.116, 22.158], [1.541, 2.238, 20.251], [10.244, 6.587, 21.964], [8.492, 8.0, 22.448], [6.742, 5.333, 23.552], [1.496, 8.82, 18.466], [6.518, 5.33, 18.019], [4.628, 8.002, 13.346], [10.275, 2.569, 11.229], [6.817, 6.399, 19.725], [1.497, 4.186, 23.974], [3.245, 6.588, 21.967], [4.997, 1.378, 23.926], [8.227, 0.209, 19.087], [8.495, 6.626, 23.918], [5.083, 3.973, 18.336], [6.786, 1.449, 19.801], [10.245, 3.862, 22.159], [4.994, 7.997, 22.449], [1.496, 2.749, 22.447], [10.245, 5.334, 23.547], [4.849, 3.921, 16.305], [8.62, 9.015, 18.092], [5.926, 9.487, 14.346], [4.993, 2.747, 22.451], [6.742, 1.339, 21.966], [8.387, 10.079, 14.328], [10.222, 7.656, 18.165], [3.275, 7.625, 18.283], [10.33, 2.685, 18.278], [3.588, 0.761, 16.368], [5.184, 6.502, 12.117], [1.52, 8.93, 12.356], [1.707, 9.248, 16.476], [3.901, 9.442, 12.292], [8.384, 3.907, 17.473], [4.509, 1.191, 12.291], [1.531, 3.109, 14.348], [1.255, 4.337, 16.403], [9.302, 4.783, 10.407], [3.474, 4.538, 14.176], [2.821, 5.32, 11.84], [3.097, 6.239, 15.959]]}, "structure_after_r2SCAN": {"cell_angstrom": [10.5, 10.5, 29.0], "elements": "O Si O Si O O O Si O O Si Si O O Si Si O Si O Si O O O O O O Si O O Si Si O Si O O O O O O O O O Si O Si Si Si Si O O O O O O O O Si Si O O O O Si Si O O Si O O O O Si O O Hf O Hf O O O O O O O Hf Hf O Hf O O O O O O O O O O O Hf O Hf O O O Hf Hf O Hf O Hf O O O O Hf O O O O O Hf Hf Hf O Hf O Hf O O O O O Hf Hf O Hf Hf Hf O Hf O Hf O Nd O O O Sr O Sr O O Sr Sr Nd O O O Sr Sr", "tags": "10011010111001110001011000111001110010000001100101111000100010110011111012112111111111122212211122222221211122212221212122211111222121122221112211111111111111111", "positions_angstrom": [[6.762, 2.572, 11.75], [8.084, 5.656, 6.446], [2.458, 1.23, 7.642], [7.365, 2.988, 13.215], [4.106, 6.034, 9.747], [4.621, 7.228, 5.351], [2.099, 2.908, 9.791], [8.967, 0.831, 7.031], [7.535, 8.766, 16.224], [5.205, 7.377, 15.356], [1.284, 2.042, 10.951], [7.81, 8.662, 6.648], [7.625, 8.585, 8.281], [5.898, 7.673, 9.92], [5.511, 6.266, 10.571], [6.493, 9.036, 9.331], [8.011, 5.58, 8.075], [2.859, 3.557, 5.613], [8.404, 7.239, 6.119], [8.486, 8.625, 11.153], [5.014, 1.647, 7.089], [8.46, 7.193, 10.371], [8.613, 3.975, 12.878], [6.356, 9.006, 6.016], [0.539, 3.223, 7.811], [4.599, 8.04, 7.815], [5.843, 3.407, 10.653], [8.491, 8.48, 12.721], [7.249, 9.611, 10.646], [5.016, 5.669, 5.765], [3.93, 6.607, 8.241], [9.784, 9.504, 10.699], [1.249, 7.37, 9.138], [4.399, 3.493, 11.273], [9.648, 1.973, 6.082], [4.716, 5.544, 7.343], [1.187, 0.559, 10.312], [10.43, 6.488, 8.799], [6.643, 5.344, 5.681], [5.637, 10.237, 8.604], [2.336, 6.854, 7.999], [2.965, 3.714, 7.225], [6.07, 1.26, 8.236], [0.605, 4.541, 12.604], [5.968, 8.736, 15.748], [10.417, 3.417, 6.292], [4.815, 8.59, 6.285], [0.543, 10.368, 15.722], [9.85, 0.458, 8.325], [9.613, 10.201, 16.535], [6.168, 3.779, 14.013], [2.103, 1.957, 12.317], [1.675, 7.177, 10.657], [3.967, 4.629, 5.018], [7.546, 1.38, 7.589], [0.984, 8.976, 8.89], [4.693, 3.647, 14.726], [3.644, 0.997, 6.5], [3.87, 9.921, 6.07], [9.304, 4.615, 6.061], [6.416, 4.929, 10.344], [1.226, 3.705, 5.31], [9.002, 6.002, 9.382], [9.815, 4.044, 11.768], [8.76, 9.914, 6.243], [3.258, 1.998, 5.254], [0.129, 10.165, 9.478], [7.834, 1.714, 14.043], [5.93, 2.35, 9.408], [4.041, 2.157, 14.524], [0.202, 9.942, 14.207], [2.073, 2.758, 8.177], [5.108, 9.587, 16.843], [3.212, 9.187, 22.136], [4.805, 9.04, 18.766], [8.544, 7.922, 20.278], [1.46, 8.073, 22.421], [1.493, 7.809, 20.257], [2.968, 10.236, 18.821], [3.24, 2.476, 18.159], [2.845, 7.381, 13.727], [6.525, 2.612, 18.137], [3.253, 5.068, 18.22], [1.189, 5.278, 19.559], [3.379, 1.409, 19.858], [3.193, 6.347, 19.806], [6.711, 8.228, 18.575], [10.21, 0.16, 23.524], [8.459, 4.258, 23.95], [4.958, 4.257, 23.957], [5.208, 0.208, 19.77], [8.462, 1.452, 23.899], [1.462, 9.512, 23.948], [5.005, 5.362, 20.014], [4.935, 2.701, 20.256], [8.568, 5.427, 19.502], [10.209, 9.187, 22.134], [8.459, 9.509, 23.95], [4.96, 6.7, 23.9], [3.211, 5.407, 23.526], [10.207, 1.41, 21.939], [3.212, 0.156, 23.526], [1.457, 6.701, 23.893], [0.166, 10.213, 19.132], [1.456, 1.453, 23.896], [10.077, 1.506, 19.739], [10.107, 6.575, 19.862], [1.21, 1.351, 15.73], [6.71, 0.158, 23.526], [3.212, 3.938, 22.135], [8.458, 2.822, 22.424], [8.435, 2.569, 20.352], [6.706, 3.938, 22.136], [3.212, 1.41, 21.944], [4.96, 9.508, 23.953], [1.585, 3.772, 18.171], [6.705, 6.661, 21.944], [4.83, 7.805, 20.335], [6.708, 9.189, 22.134], [1.505, 2.313, 20.226], [10.21, 6.66, 21.94], [8.459, 8.073, 22.424], [6.708, 5.406, 23.528], [1.449, 8.899, 18.438], [6.479, 5.441, 17.998], [4.606, 8.025, 13.322], [10.26, 2.557, 11.204], [6.781, 6.503, 19.704], [1.463, 4.259, 23.95], [3.211, 6.661, 21.942], [4.963, 1.451, 23.902], [8.174, 0.315, 19.033], [8.461, 6.698, 23.894], [5.062, 4.068, 18.326], [6.761, 1.546, 19.768], [10.211, 3.936, 22.135], [4.96, 8.07, 22.425], [1.462, 2.822, 22.422], [10.211, 5.407, 23.523], [4.833, 4.011, 16.288], [8.598, 9.115, 18.056], [5.922, 9.53, 14.308], [4.959, 2.82, 22.426], [6.708, 1.412, 21.942], [8.358, 10.04, 14.332], [10.179, 7.73, 18.126], [3.232, 7.697, 18.246], [10.289, 2.774, 18.253], [3.507, 0.795, 16.361], [5.159, 6.512, 12.112], [1.482, 8.945, 12.341], [1.646, 9.388, 16.467], [3.868, 9.46, 12.283], [8.357, 4.034, 17.421], [4.489, 1.208, 12.314], [1.596, 3.158, 14.303], [1.274, 4.372, 16.358], [9.306, 4.787, 10.418], [3.478, 4.575, 14.143], [2.795, 5.341, 11.814], [3.076, 6.272, 15.931]]}, "notes_on_the_results": {"known_limit": "Where our DFT code holds a lanthanide's 4f shell in the core, it uses pslibrary's PAW files with an added f projector. That projector was set by agreement with VASP, so a repeat in VASP isn't wholly independent. "}, "run_times": ["melt and quench of 2 cells with the learned potential PET-MAD, 64 runs (161 atoms): 1,930 to 5,712 s each on 4 vCPUs (AMD EPYC, Intel Xeon).", "r²SCAN relaxation in our DFT code, 128 runs (161 atoms): 146 to 1,354 s each on 16 vCPUs (AMD EPYC, Intel Xeon).", "HSE06 single point in our DFT code, 4 runs (161 atoms): 535 to 1,103 s each on 16 vCPUs (AMD EPYC, Intel Xeon)."]}